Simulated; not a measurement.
{"formula": "AgAlP2S6", "space_group": "C2", "property": "refractive index and optical absorption", "method": {"name": "r²SCAN+rVV10 by independent particles, moved to HSE06's gap, without excitons, local fields, phonons or spin–orbit coupling", "program": "dft", "known_error": "In our tests on 54 crystals with direct gaps over 1.2 eV, it missed the refractive index measured below the gap by 3% on average, while Abbe numbers were about a quarter too high, and absorption near the edge was often only half the measured."}, "notes": ["Local fields would lower the index and the absorption most for light polarised perpendicular to its layers. In our tests on four layered semiconductors, that index less the one within the layers was 0.2 to 0.6 too high, so a large birefringence may be half the real one, and a small one many times too small or of the wrong sign.", "The onsets share the error of HSE06's gap. In our tests on 80 compounds of Cu or Ag, HSE06 missed the measured gap by 0.35 eV on average, and was usually too narrow.", "The remaining notes are on the crystal's structure and ground state.", "r²SCAN+rVV10 puts Cu's and Ag's filled d levels too high, so such a compound's gap is typically 0.6 to 1.1 eV too narrow, and can close."], "structure": {"cell": {"a": 6.016, "b": 10.429, "c": 6.762, "beta": 106.75}, "sites": [["Ag", "2a", 0, 0, 0], ["Al", "2a", 0, 0.666, 0], ["P", "4c", 0.0554, 0.3334, 0.1697], ["S", "4c", 0.2134, 0.506, 0.2516], ["S", "4c", 0.2265, 0.6803, 0.7514], ["S", "4c", 0.2549, 0.8131, 0.249]], "relaxed_in": "r²SCAN+rVV10", "starting_structure": "a calculated one, made by putting other elements into a structure from the Materials Project or the Crystallography Open Database and relaxing it with the learned potential PET-OMat"}, "values": {"refractive_index_at_long_wavelengths": 2.51, "electronic_permittivity": 6.29, "refractive_index_at_589_nm": 2.65, "refractive_index_at_589_nm_by_polarisation": {"perpendicular to the ab plane": 2.34, "along a": 2.79, "along b": 2.79}, "birefringence_at_long_wavelengths": 0.37, "birefringence_at_589_nm": 0.453, "abbe_number": 14, "onset_of_direct_absorption_at_1_per_μm_eV": 3.33, "onset_above_band_gap_eV": 0.52, "onset_of_direct_absorption_at_10_per_μm_eV": 3.52, "direct_absorption_at_589_nm_per_μm": 0, "efficiency_of_an_ideal_solar_cell_0.5_μm_thick_by_direct_absorption_percent": 1.8}, "ground_state": {"method": "r²SCAN+rVV10", "program": "dft", "energy_above_hull_meV_per_atom": 0, "magnetic_order": "none"}, "notes_on_the_results": {"notes": ["Every transition is moved up by 0.68 eV, which makes the least direct gap 3.17 eV, as in HSE06. The band gap in HSE06 is 2.82 eV, and without phonons nothing is absorbed between the two.", "The transition across r²SCAN+rVV10's least direct gap, at Γ, is weak: its Kane energy 2|p|²/m is 0.05 eV, as a mean over polarisations. The first transition at that point whose mean Kane energy is 1 eV or more lies 1.13 eV higher.", "Some polarisation reaches 1 per μm at 3.31 eV, and at 3.43 eV all of them do, a spread of 0.12 eV. The first polarisation lies nearly perpendicular to the bc plane and the last at 5° from c, 76° apart.", "Up to 10 eV, the mean ε₂, smoothed, has peaks of 3.5 at 3.8 eV, 9.3 at 6.1 eV and 10 at 7.0 eV.", "Sunlight (AM1.5G) offers 3.0 mA/cm² above the band gap of 2.82 eV, of which a film 500 nm thick on a mirror, with no reflection at its front, absorbs 0.8 by direct transitions. With only the radiative loss of a perfect absorber with that gap, a film's efficiency would be 1.8%. With so indirect a gap a real film also absorbs with a phonon's help, as silicon does, and could be far more efficient."]}, "run_times": {"this_property": ["HSE06 single point with band energies (10 atoms, 48 k-points, bands at 7 k-points): 24 s on 16 vCPUs (AMD EPYC).", "r²SCAN+rVV10 single point with independent-particle optics, 2 runs (10 atoms, 100 k-points): 26 s (1 k-point for the optics, 17 empty bands) and 3.0 min (40 empty bands) on 4 vCPUs (AMD EPYC).", "Together these used 20 vCPU-minutes."]}}